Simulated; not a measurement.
{"film": "amorphous InGaZnO₄ (cooled at 270 K/ps)", "defect": "an oxygen vacancy", "method": "Plane-wave PAW DFT in VASP 6.6.1, with the potentials In_d, Ga_d_GW, Zn, O and H, at 450 eV, in a periodic amorphous cell of about 72 metal atoms, made self-consistent at the one k-point (¼, ¼, ¼). Each run begins with a rough one in PBEsol, which in a charged cell gives a BRMIX warning, as it starts from neutral atoms. Every run is a single point at a structure that r²SCAN relaxed in our DFT code, in a cell that a learned potential had quenched. A defect's structure is a minimum from a search about one site. It needn't be the lowest there, nor its charge the stable one. The cell has one defect for about 100 O, and a uniform background cancels any charge. Its O are matched to the perfect film's by the least movement, which also names any vacant site, and a distance from the defect is from the nearest of that site and its H. The O K edge is the absorption of X-rays by one O's 1s electron, in the dipole approximation, as the mean of three polarisations. The cell is made self-consistent, without spin, with a whole 1s electron or half of one taken from that O and from the cell, in the meta-GGA r²SCAN or LAK. With that density held, the empty levels are found at four special k-points. A line's energy is its level, plus the cost in total energy of the whole hole in the same functional, plus one constant for each method, which puts crystalline ZnO's highest peak at 537.6 eV, the median of seven published spectra, which span 1.1 eV. Lines are Gaussians, 1 eV wide at half height, and there are no vibrations or excitations of a second electron. Everything is for 528 to 548 eV. The edge is where the cross-section first reaches 0.25 Mb, the mean energy is weighted by it, and a peak is a maximum that stands out by 3% of the highest. An initial-state shift is the depth of r²SCAN's 1s level with no hole, less the mean in the perfect cell. For that, the levels of the half of the atoms that lie furthest from the defect are aligned with the perfect cell's. The O is the hydroxyl's, or at a vacancy the one within 4 Å whose level the vacancy changes most, up or down. It's compared with the O at the same site of the perfect film. A film's spectrum would be the mean over all its O. In, Ga and Zn count as bonded to O within 2.65, 2.35 and 2.5 Å, and to H within 2.45, 2.2 and 2.25, and H to O within 1.3.", "film's_making": "The film is modelled by 8 cubic, periodic and stoichiometric cells of 168 atoms, with no surface and no hydrogen of their own. A learned potential cooled each from a melt, at 270 K/ps from 1,900 to 700 K, at no pressure. r²SCAN relaxed the cells to zero pressure, though a cube keeps a shear stress of about 1 GPa, and aged them: it put a vacancy (neutral, and +2) or a proton at each O, or a hydride beside each metal atom, relaxed, undid that and relaxed again, and kept any form that was over 0.04 eV lower with no O–O or metal–metal bond. A wider search can still find lower ones. A sputtered or ALD film isn't made so, and its structure may differ.", "known_errors": "At three sites in r²SCAN with a whole hole, a 3×3×3 mesh in place of the four k-points changed the cross-section by 1% on average, and moved the edge and peaks by at most 0.1 eV, though a faint peak can come or go. No larger cell was tried, and no second code has repeated a spectrum.", "lab_check": "Six measured peaks of crystalline β-Ga₂O₃, In₂O₃ and Mg(OH)₂ were compared with our nearest ones. On the scale that we had fixed beforehand, from the highest peaks of ZnO and MgO, r²SCAN's with a whole hole were 1.0 eV off on average, or 30% of the peaks' spacing, which misses our bar of 15%. That matched different peaks of MgO, so after seeing the spectra we set the scale here on ZnO alone. On it the miss is 0.5 eV (15%) with a whole hole in either functional, which is no fresh test. Half a hole does as well on the oxides, but gives no separate first peak in the hydroxide. The heights weren't checked, and we found no measured spectrum of a film like these or of a defect.", "series": "O K edges: oxygen vacancies in amorphous InGaZnO₄ (cooled at 270 K/ps)", "cell": {"name": "cell 8, site 156", "atoms_with_no_defect": "In24 Ga24 Zn24 O96", "side_Å": 12.96, "film's_density_g/cm³": 5.75}, "charge": "0", "metals_about_the_vacant_site_in_the_perfect_film": "InGaZn2", "atoms_within_4_Å_of_the_defect_or_described_below,_by_their_numbers_in_this_cell,_xyz_in_Å": "the vacant site: 0.00 0.00 0.00; In 16: 0.48 0.73 -1.33; Zn 67: 0.01 1.07 1.39; Ga 37: 1.92 -1.13 0.54; O 73: 1.52 -1.28 -1.24; O 140: 1.91 0.53 1.53; O 165: -1.26 -0.34 2.30; Zn 50: -2.65 -0.41 0.92; O 123: 0.98 -2.26 1.61; O 130: -1.08 0.74 -2.71; O 103: 2.65 1.38 -1.11; O 119: -2.94 1.38 0.12; O 155: -3.01 -1.33 -0.78; Ga 31: -0.50 -2.08 2.62; Ga 35: 2.82 1.89 0.61; Zn 55: -2.86 0.56 -1.91; O 127: -1.07 2.44 2.26; Ga 24: -2.08 2.91 0.79; O 111: 0.67 2.81 -2.49; In 14: -2.07 -2.51 -2.29; O 82: -0.47 -1.97 -3.43", "about_this_form": ["In r²SCAN this form's highest filled level lies 0.3 to 0.7 eV under the conduction edge. ", "The perfect film here is a lower form of the cell, to which the search for this defect led."], "O": "atom 82", "is": "the most changed O within 4 Å", "neighbours_(and_how_many_O_each_metal_has)": "In at 2.03 Å (5 O), In at 2.04 Å (5 O), In at 2.36 Å (6 O)", "from_the_defect_Å": 3.99, "in_the_perfect_film": "In at 2.09 Å (6 O), In at 2.10 Å (5 O), In at 2.30 Å (6 O)", "moved_from_there_Å": 0.32, "initial-state_shift_in_r²SCAN_eV": -0.95, "of_which_the_change_from_the_perfect_film_eV": -0.43, "absorption_in_the_perfect_film": {"cross-section_in_Mb_at_every_0.5_eV_from_528_eV": {"r²SCAN, whole hole": "0.00 0.00 0.00 0.01 0.03 0.09 0.24 0.53 0.80 0.95 0.97 0.80 0.56 0.47 0.48 0.55 0.66 0.66 0.67 0.78 0.78 0.66 0.54 0.46 0.42 0.40 0.39 0.39 0.38 0.39 0.42 0.43 0.43 0.41 0.39 0.37 0.36 0.34 0.34 0.38 0.43", "r²SCAN, half a hole": "0.00 0.00 0.00 0.02 0.05 0.13 0.29 0.51 0.77 1.02 1.11 0.88 0.62 0.56 0.64 0.76 0.74 0.69 0.82 0.97 0.95 0.83 0.68 0.58 0.52 0.48 0.49 0.48 0.46 0.48 0.50 0.51 0.50 0.47 0.44 0.42 0.40 0.39 0.41 0.46 0.46", "LAK, whole hole": "0.00 0.00 0.00 0.01 0.03 0.10 0.26 0.54 0.78 0.93 0.94 0.79 0.57 0.47 0.46 0.53 0.62 0.61 0.63 0.75 0.76 0.63 0.52 0.45 0.42 0.40 0.38 0.38 0.37 0.38 0.41 0.42 0.42 0.40 0.38 0.37 0.35 0.33 0.34 0.38 0.42"}, "peaks_in_eV_(and_Mb)": {"r²SCAN, whole hole": "532.8 (0.98), 537.7 (0.80), 543.8 (0.44)", "r²SCAN, half a hole": "532.9 (1.12), 535.6 (0.78), 537.7 (0.98), 543.5 (0.51)", "LAK, whole hole": "532.8 (0.95), 537.7 (0.78), 543.6 (0.42)"}, "edge_eV": {"r²SCAN, whole hole": 531.03, "r²SCAN, half a hole": 530.9, "LAK, whole hole": 530.99}, "mean_energy_eV": {"r²SCAN, whole hole": 538.26, "r²SCAN, half a hole": 538.34, "LAK, whole hole": 538.24}}, "absorption_with_the_defect": {"cross-section_in_Mb_at_every_0.5_eV_from_528_eV": {"r²SCAN, whole hole": "0.00 0.00 0.00 0.02 0.08 0.16 0.29 0.52 0.81 0.92 0.85 0.67 0.50 0.48 0.49 0.55 0.57 0.57 0.71 0.87 0.78 0.58 0.49 0.46 0.45 0.42 0.41 0.39 0.41 0.45 0.47 0.48 0.49 0.47 0.42 0.38 0.38 0.38 0.36 0.36 0.36", "r²SCAN, half a hole": "0.00 0.00 0.02 0.06 0.11 0.18 0.30 0.52 0.79 1.02 1.01 0.76 0.62 0.59 0.62 0.65 0.59 0.64 0.87 1.00 0.89 0.74 0.64 0.61 0.57 0.52 0.47 0.47 0.50 0.53 0.54 0.58 0.58 0.52 0.47 0.45 0.44 0.42 0.42 0.42 0.41", "LAK, whole hole": "0.00 0.00 0.00 0.03 0.09 0.17 0.29 0.53 0.80 0.89 0.84 0.67 0.51 0.48 0.48 0.53 0.53 0.53 0.68 0.85 0.75 0.56 0.47 0.45 0.45 0.42 0.40 0.39 0.41 0.45 0.46 0.46 0.47 0.45 0.40 0.38 0.38 0.37 0.35 0.35 0.35"}, "peaks_in_eV_(and_Mb)": {"r²SCAN, whole hole": "532.5 (0.92), 537.6 (0.88), 544.0 (0.49)", "r²SCAN, half a hole": "532.7 (1.06), 535.4 (0.65), 537.5 (1.00), 543.8 (0.59)", "LAK, whole hole": "532.5 (0.89), 537.5 (0.85), 544.0 (0.47)"}, "edge_eV": {"r²SCAN, whole hole": 530.89, "r²SCAN, half a hole": 530.82, "LAK, whole hole": 530.86}, "mean_energy_eV": {"r²SCAN, whole hole": 538.39, "r²SCAN, half a hole": 538.45, "LAK, whole hole": 538.36}}, "change_from_the_perfect_film_eV": {"edge": {"r²SCAN, whole hole": -0.14, "r²SCAN, half a hole": -0.08, "LAK, whole hole": -0.13}, "mean energy": {"r²SCAN, whole hole": 0.13, "r²SCAN, half a hole": 0.1, "LAK, whole hole": 0.11}}, "run_times": ["r²SCAN ground state, with core levels and field gradients, in VASP, 2 runs (167 to 168 atoms): 674 to 839 s each on 16 vCPUs (Intel Xeon).", "r²SCAN single point with a core hole, and its absorption at that density, in VASP, 2 runs (167 to 168 atoms): 2,728 to 4,710 s each on 16 vCPUs (Intel Xeon).", "r²SCAN single point with half a core hole, and its absorption at that density, in VASP, 2 runs (167 to 168 atoms): 2,265 to 2,272 s each on 16 vCPUs (AMD EPYC).", "LAK single point with a core hole, and its absorption at that density, in VASP, 2 runs (167 to 168 atoms): 2,088 to 2,480 s each on 16 vCPUs (AMD EPYC, Intel Xeon).", "LAK ground state, with core levels and field gradients, in VASP, 2 runs (167 to 168 atoms): 880 to 897 s each on 16 vCPUs (AMD EPYC)."]}